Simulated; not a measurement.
{"property": "how strain changes a hop's barrier", "host": "orthorhombic NiSi", "formula": "NiSi", "defect": "an interstitial H", "symbol": "H_i", "method": "Plane-wave PAW DFT, in a supercell of 96 sites with 4×4×4 k-points, Methfessel–Paxton smearing of 0.2 eV and the defect's own symmetry, at 0 K and without vibrations, dispersion or spin–orbit coupling. The starts are the lowest form and the highest saddle of the lowest path for long-range travel that a search with elastic bands had found in r²SCAN, without strain and with an older build. PBEsol relaxed the atoms to 0.005 eV/Å without strain, and to 0.01 at each strain of the series. The saddle, to twice those forces, came from a minimum-mode search on 2×2×2 k-points that tested its curvature and order once but not its ends, and was mostly followed by relaxations across that mode and our own Newton steps along it. r²SCAN and RPBE each moved the atoms again, without strain. Each method has its own lattice and elastic constants, and its cutoff's middle is 510 eV in PBEsol, 570 eV in r²SCAN and 510 eV in RPBE. Each relaxed cell was searched for lower electronic states of that symmetry. A strained one starts from the unstrained structure and magnetic order, so another form may come lower under strain. Dipoles come from the stress less the perfect supercell's, averaged over the defect's own symmetry.", "known_error": "This kind missed its check against measurements. The main methods missed five measured migration volumes, all small and four of them in metals, by 93% of their mean size on average, and one in its sign. PBEsol came within 15% on average of ten activation volumes of diffusion in Cu, Ag, Au and Al, but those are mostly the vacancy's formation. Five interstitials' anisotropies at rest in bcc metals came within 4% on average, though four were measured only as one range. No compound or saddle's anisotropy was checked. The k-mesh suits the barrier and the migration volume, in which its error mostly cancels, but is coarse for each state's own relaxation volume and dipole. ", "definitions": "Strain and stress are positive in tension. The conventional cell's a lies along x and its b in the plane of x and y, and tensors are listed as xx, yy, zz, yz, xz and xy. The elastic dipole is minus the formation energy's slope in the strain, with the atoms' chemical potentials fixed. The relaxation volume is that energy's slope in the pressure, where 1 Å³ is 6.24 meV/GPa. It's the crystal's change of volume at a fixed number of sites. An atom's listed neighbours are only its nearest, and may leave out bonds that are over about a tenth longer. The barrier is the saddle's energy over the lowest form's, which needn't lie beside it, and leaves out the defect's formation. The migration dipole is the saddle's less the mean over the lowest form's orientations, and a positive migration volume means that pressure raises the barrier. Under biaxial strain the crystal is a film on the named plane with a free face, and under uniaxial stress a bar along the named direction with free sides, both by linear elasticity.", "notes": ["In this host the slopes under biaxial strain or uniaxial stress depend on the k-mesh, and are rough. In four repeats on a finer k-mesh in this host, a slope under biaxial strain or uniaxial stress moved by 12 to 43% of its record's largest.", "Without strain, one such path runs only along one line, or any equivalent one, and the search found none as low that spreads further."], "host_crystal": {"space_group": "Pnma", "a_b_c_Å": {"PBEsol": [5.099, 3.359, 5.511], "r²SCAN": [5.111, 3.345, 5.568], "RPBE": [5.213, 3.379, 5.667]}, "volume_per_atom_Å3": {"PBEsol": 11.8, "r²SCAN": 11.9, "RPBE": 12.48}, "bulk_modulus_GPa": {"PBEsol": 182, "r²SCAN": 179, "RPBE": 156}, "elastic_constants_in_PBEsol_GPa": {"C11": 294, "C12": 178, "C13": 100, "C22": 244, "C23": 165, "C33": 246, "C44": 119, "C55": 142, "C66": 141}}, "lowest_form": {"structure_in_PBEsol": {"point_group_within_0.04_Å": "m", "in_words": "One H lies between the sites, with 3 Ni at 1.65 to 1.74 Å.", "nearest_atoms_Å": ["H 0.00 0.00 0.00", "Ni -0.17 0.00 -1.64", "Ni -0.23 1.67 0.45", "Ni -0.23 -1.67 0.45"]}, "Bader_charges_and_volumes_in_PBEsol": "H -0.21 e and 3.0 Å³; the perfect host's Ni -0.57 e and 12.2 Å³; the perfect host's Si +0.57 e and 11.4 Å³", "elastic_dipole_eV": {"PBEsol": [4.0, 3.9, 3.1, 0.0, 1.2, 0.0], "r²SCAN": [4.2, 4.3, 2.5, 0.0, 1.2, 0.0], "RPBE": [3.7, 4.0, 2.3, 0.0, 1.0, 0.0]}, "relaxation_volume_Å3": {"PBEsol": 3.1, "r²SCAN": 3.1, "RPBE": 3.2}}, "saddle": {"structure_in_PBEsol": {"point_group_within_0.04_Å": "-1", "in_words": "One H lies between the sites, with 2 Ni at 1.52 Å.", "nearest_atoms_Å": ["H 0.00 0.00 0.00", "Ni -0.03 1.00 1.15", "Ni 0.03 -1.00 -1.15"]}, "Bader_charges_and_volumes_in_PBEsol": "H -0.28 e and 3.2 Å³", "elastic_dipole_eV": {"PBEsol": [3.6, 6.5, 6.3, 2.0, 0.9, 1.6], "r²SCAN": [3.5, 6.6, 6.2, 1.9, 1.0, 1.6], "RPBE": [3.2, 6.0, 5.6, 1.8, 0.9, 1.5]}, "relaxation_volume_Å3": {"PBEsol": 4.7, "r²SCAN": 4.8, "RPBE": 5.0}}, "hop": {"largest_moves_between_its_ends": "H by (-0.2, 1.7, -1.2) Å", "barrier_eV": {"PBEsol": 0.35, "r²SCAN": 0.28, "RPBE": 0.28}, "migration_dipole_eV": {"PBEsol": [-0.4, 2.6, 3.2, 2.0, 0.9, 1.6], "r²SCAN": [-0.7, 2.3, 3.6, 1.9, 1.0, 1.6], "RPBE": [-0.5, 2.1, 3.2, 1.8, 0.9, 1.5]}, "migration_volume_Å3": {"PBEsol": 1.6, "r²SCAN": 1.7, "RPBE": 1.8}, "slopes_of_the_barrier": {"meV_per_%_of_biaxial_strain": {"(0 0 1)": {"PBEsol": 11, "r²SCAN": 20, "RPBE": 17}}, "meV_per_%_of_strain_under_uniaxial_stress": {"[1 0 0]": {"PBEsol": 21, "r²SCAN": 21, "RPBE": 18}}}, "classical_rates_with_an_assumed_prefactor_of_1e13_per_s": {"at_400_°C": {"log10_of_hops_per_s": {"PBEsol": 10.4, "r²SCAN": 10.9, "RPBE": 10.9}, "factor_at_1_GPa_of_pressure": {"PBEsol": 0.84, "r²SCAN": 0.83, "RPBE": 0.82}, "range_of_the_methods_in_decades": 0.5}}}, "agreement_of_the_methods": "Each of the defect's volumes and slopes has 3 methods. Of the 5 that aren't close to zero, they agree on every sign, and their range is a median 11% of the largest size.", "series_in_PBEsol": {"hydrostatic_pressure": {"volume_change_%": [-1.5, 0.0, 1.5], "pressure_GPa": [2.82, 0.0, -2.63], "lowest_form": {"mean_distance_from_H_to_its_3_nearest_Ni_Å": [1.704, 1.711, 1.718]}, "saddle": {"mean_distance_from_H_to_its_2_nearest_Ni_Å": [1.517, 1.525, 1.533]}, "barrier_eV": [0.375, 0.347, 0.32]}, "biaxial_strain_on_(0 0 1)": {"strain_%": [-2.0, -1.0, 0.0, 1.0, 2.0], "stress_GPa": [-6.68, -3.2, 0.0, 2.91, 5.59], "volume_change_per_unit_strain": 0.92, "lowest_form": {"mean_distance_from_H_to_its_3_nearest_Ni_Å": [1.705, 1.707, 1.711, 1.714, 1.719]}, "saddle": {"mean_distance_from_H_to_its_2_nearest_Ni_Å": [1.537, 1.53, 1.525, 1.522, 1.519]}, "barrier_eV": [0.312, 0.333, 0.347, 0.356, 0.363]}, "uniaxial_stress_along_[1 0 0]": {"strain_%": [-1.0, 0.0, 1.0], "stress_GPa": [-1.74, 0.0, 1.46], "volume_change_per_unit_strain": 0.32, "lowest_form": {"mean_distance_from_H_to_its_3_nearest_Ni_Å": [1.717, 1.711, 1.706]}, "saddle": {"mean_distance_from_H_to_its_2_nearest_Ni_Å": [1.526, 1.525, 1.525]}, "barrier_eV": [0.325, 0.347, 0.367]}}, "run_times": ["PBEsol relaxation and search for lower states of the perfect supercell, in the DFT code (96 atoms): 50 s on 32 vCPUs (AMD EPYC).", "PBEsol relaxation and search for lower states, in the DFT code (97 atoms): 169 s on 32 vCPUs (AMD EPYC).", "PBEsol relaxations and searches for lower states under strain of the perfect supercell, in the DFT code, 3 runs (96 atoms): 115 to 223 s each on 32 vCPUs (AMD EPYC).", "PBEsol relaxations and searches for lower states under strain, in the DFT code, 3 runs (97 atoms): 326 to 608 s each on 32 vCPUs (AMD EPYC).", "PBEsol saddle search, in the DFT code (97 atoms): 130 s on 32 vCPUs (AMD EPYC).", "PBEsol saddle search and search for lower states, in the DFT code (97 atoms): 263 s on 32 vCPUs (AMD EPYC).", "PBEsol saddle searches and searches for lower states under strain, in the DFT code, 3 runs (97 atoms): 483 to 803 s each on 32 vCPUs (AMD EPYC).", "r²SCAN relaxation and search for lower states of the perfect supercell, in the DFT code (96 atoms): 93 s on 32 vCPUs (AMD EPYC).", "r²SCAN relaxation and search for lower states, in the DFT code (97 atoms): 251 s on 32 vCPUs (AMD EPYC).", "r²SCAN saddle search and search for lower states, in the DFT code (97 atoms): 430 s on 32 vCPUs (AMD EPYC).", "RPBE relaxation and search for lower states of the perfect supercell, in the DFT code (96 atoms): 75 s on 32 vCPUs (AMD EPYC).", "RPBE relaxation and search for lower states, in the DFT code (97 atoms): 182 s on 32 vCPUs (AMD EPYC).", "RPBE saddle search and search for lower states, in the DFT code (97 atoms): 283 s on 32 vCPUs (AMD EPYC)."]}